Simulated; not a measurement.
{"formula": "V5Ni4Pd", "space_group": "P4/mmm", "property": "Bader charges", "method": {"name": "r²SCAN, with Bader's analysis of the density", "program": "our DFT code", "known_error": "In our tests on over 100 crystals, our DFT code's and VASP's mean charges of an element differed by 0.01 e in the median, and by about 0.3 e at most, in perchlorates, where our DFT code's match a calculation with all the electrons."}, "notes": ["A Bader charge is not an oxidation state: in a salt it's usually smaller, and in an alloy it also counts how the atoms share the space.", "Our own script averages the atoms' charges, and gives any maximum of the density on a bond between two like atoms of a non-metal or metalloid to those atoms.", "Electrons between the atoms, as in an electride, count as an atom's unless the density has a maximum there."], "caution": "The crystal's structure or ground state is in some doubt; see the notes after the results.", "values": {"mean_charges_e": {"V": 0.83, "Ni": -0.83, "Pd": -0.85}, "mean_basin_volumes_Å3": {"V": 10.3, "Ni": 13.5, "Pd": 16.2}}, "structure": {"cell": {"a": 2.559, "c": 18.605}, "sites": [["V", "1a", 0, 0, 0], ["V", "2g", 0, 0, 0.1953], ["V", "2g", 0, 0, 0.3902], ["Ni", "2h", 0.5, 0.5, 0.0978], ["Ni", "2h", 0.5, 0.5, 0.2937], ["Pd", "1d", 0.5, 0.5, 0.5]], "relaxed_in": "r²SCAN", "starting_structure": "a calculated one from the Alexandria database"}, "ground_state": {"method": "r²SCAN", "program": "our DFT code", "energy_above_hull_meV_per_atom": 51, "magnetic_order": "antiferromagnetic"}, "notes_on_the_results": {"notes": ["The remaining notes are on the crystal's structure and ground state.", "DFT often gives a metal weak moments that the real one lacks, so this one's may not be real."]}, "run_times": {"this_property": ["Our DFT code, r²SCAN single point with Bader charges (20 atoms, 392 k-points, spin-polarised): 2.5 min on 16 vCPUs (AMD EPYC)."]}}